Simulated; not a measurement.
{"formula": "Y2I2Cl", "space_group": "C2/m", "property": "orbital make-up of the electronic states", "method": {"name": "r²SCAN+rVV10, with Löwdin's projections of the states", "program": "our DFT code", "known_error": "In our tests on 61 crystals, our DFT code and VASP agreed within 0.05 eV on a centre and 1 point on a share nine times in ten, but another choice of orbitals often changes a share by 10 to 60% of itself, and typically moves a centre by 0.1 eV, or by 0.3 for an early metal's d and 0.7 for a metal's p."}, "notes": ["Our DFT code projects the states on free atoms' orbitals, made orthogonal by Löwdin's method, and our own script averages over energy, so counts and shares are approximate.", "A shell's centre is the mean energy of the middle 80% of its filled states, over all its element's atoms, and its marks are the means around their 10% and 90% points. Its count includes its share of the bonds, so a formally empty shell has one too.", "Energies are from the valence-band top, and states are counted down to −17 eV. A shell may have gaps between its marks, so its centre is a mean and needn't be a level. Weight in a distant band can pull a mark far out, and the centre too.", "The shares of the highest filled and the lowest empty state are means over any states that are degenerate with them. Those within 0.3 eV can differ, since a flatter band nearby can outweigh that state.", "The rest of the states lies in shells that aren't named, such as most elements' outer s, or in no orbital, as between the atoms. Most metals' empty p shells aren't projected on, so their neighbours' counts and shares take in part of that weight.", "The d shell of Y is wide enough to take in part of the neighbours' states, so its weight in the filled states can be too high.", "These states are calculated without spin–orbit coupling, which would split I 5p."], "caution": "The crystal's structure or ground state is in some doubt; see the notes after the results.", "structure": {"cell": {"a": 17.116, "b": 4, "c": 12.001, "beta": 123.98}, "sites": [["Y", "4i", 0.081, 0, 0.4664], ["Y", "4i", 0.3659, 0, 0.2262], ["I", "4i", 0.1448, 0, 0.9866], ["I", "4i", 0.2548, 0, 0.3591], ["Cl", "4i", 0.4568, 0, 0.7141]], "relaxed_in": "r²SCAN+rVV10", "starting_structure": "a calculated one from the Open Quantum Materials Database"}, "values": {"filled_shells": {"Y 4d": {"electrons_per_atom": 1.9, "centre_eV": -2.26, "lower_mark_eV": -7.5, "upper_mark_eV": -0.1}, "I 5p": {"electrons_per_atom": 5.3, "centre_eV": -4.04, "lower_mark_eV": -5.5, "upper_mark_eV": -2.9}, "Cl 3p": {"electrons_per_atom": 5.4, "centre_eV": -5.82, "lower_mark_eV": -6.3, "upper_mark_eV": -4.4}}, "shares_within_0.3_eV_of_the_valence_band_top_percent": {"Y 4d": 81, "I 5p": 5, "Cl 3p": 2, "the rest": 13}, "shares_within_0.3_eV_of_the_conduction_band_bottom_percent": {"Y 4d": 83, "I 5p": 4, "Cl 3p": 1, "the rest": 12}, "shares_of_the_highest_filled_state_percent": {"Y 4d": 82, "I 5p": 8, "Cl 3p": 3, "the rest": 7}, "shares_of_the_lowest_empty_state_percent": {"Y 4d": 80, "I 5p": 4, "Cl 3p": 3, "the rest": 13}}, "ground_state": {"method": "r²SCAN+rVV10", "program": "our DFT code", "energy_above_hull_meV_per_atom": 41, "magnetic_order": "none"}, "notes_on_the_results": {"notes": ["The remaining notes are on the crystal's structure and ground state.", "At its size, the gap in r²SCAN+rVV10 is typically 20 to 40% too narrow, by our tests, and can be under half the real one."]}, "run_times": {"this_property": ["Our DFT code, r²SCAN+rVV10 single point with density of states (10 atoms, 8×8×8 k-mesh, 15×15×15 k-mesh for the density of states): 4.3 min on 16 vCPUs (Intel Xeon)."]}}